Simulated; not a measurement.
{"formula": "Ca3Ag2InAl6", "space_group": "R-3m", "property": "plasma frequency and Fermi velocity", "method": {"name": "r²SCAN", "program": "The DFT code and BoltzTraP2 26.3.1", "known_error": "In our tests on 28 metals, its plasma frequencies missed the measured ones by 13% in the median and were mostly too high, most of all in the magnets Fe and FeSn, at 1.7 and 2.6 times the measured."}, "notes": ["BoltzTraP2 interpolated the bands from 663 irreducible k-points. The sums over the Fermi surface are at 300 K, without spin–orbit coupling. The plasma frequency is Drude's, unscreened. All electrons are taken to have one mean free path λ, which isn't calculated. Correlations that make electrons heavier are left out."], "values": {"plasma_frequency_eV": 4.62, "rms_fermi_velocity_1e5_m_per_s": 6.95, "resistivity_times_mean_free_path_1e-16_ohm_m2": 16.8, "lowest_plasma_frequency_eV": 3.56, "highest_plasma_frequency_eV": 5.07, "resistivity_times_mean_free_path_along_best_axis_1e-16_ohm_m2": 14.3, "resistivity_times_mean_free_path_along_worst_axis_1e-16_ohm_m2": 25.9}, "structure": {"cell": {"a": 5.637, "c": 27.24}, "sites": [["Ca", "3a", 0, 0, 0], ["Ca", "6c", 0, 0, 0.1422], ["Ag", "6c", 0, 0, 0.3363], ["In", "3b", 0, 0, 0.5], ["Al", "18h", 0.1618, 0.8382, 0.2536]], "relaxed_in": "r²SCAN", "starting_structure": "a calculated one, made by putting other elements into a structure from the Materials Project or the Crystallography Open Database and relaxing it with the learned potential PET-OMat"}, "ground_state": {"method": "r²SCAN", "program": "dft", "energy_above_hull_meV_per_atom": 30, "magnetic_order": "none"}, "notes_on_the_results": {"notes": ["The plasma frequency is 5.07 eV in the ab plane and 3.56 along c, with a root mean square of 4.62. On their own k-mesh, these sums have 0.35 states per eV and atom at the Fermi level.", "The resistivity times λ is 14.3 × 10⁻¹⁶ Ω m² in the ab plane and 25.9 along c, with a harmonic mean of 16.8."]}, "run_times": {"this_property": ["r²SCAN single point with band energies (12 atoms, 196 k-points, bands at 40 k-points): 22 s on 4 vCPUs (AMD EPYC).", "r²SCAN single point with band energies, 6 runs (12 atoms, 196 k-points): from 10 s (bands at 98 k-points) to 19 s (bands at 663 k-points) on 16 vCPUs (AMD EPYC), summing to 88 s.", "BoltzTraP2, band interpolation and Boltzmann transport, 4 runs (12 atoms): from 7 s (5 bands, 40 irreducible k-points) to 9 s (6 bands, 264 irreducible k-points) on 4 vCPUs (AMD EPYC), summing to 32 s.", "Together these used 27 vCPU-minutes."]}}